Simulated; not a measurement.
{"stack_from_the_bottom_up": "Mo2N(001) | Mo(110)", "subject": "The electrical resistance and the adhesion of a clean, sharp join of two conductors, as at the floor of a via in a chip's wiring.", "series": ["Sharp joins with Mo2N(001) (what changes is the other conductor, and with it the match of the lattices)", "Sharp joins with Mo(110) (what changes is the other conductor, and with it the match of the lattices)"], "method": {"structure": "Plane-wave PAW r²SCAN in our DFT code, at 0 K, with a smooth cutoff centred on 510 eV and no spin–orbit coupling. The slab has 85 atoms and 55 Å², with vacuum beyond it and a dipole correction. Its crystals share one plane lattice, at which each bulk was relaxed along the normal. Each lead's outer planes keep that bulk's spacing, and the upper ones move as one block. The rest was relaxed with 14 k-points in the plane and 0.2 eV of Gaussian smearing, without spin.", "search": "The learned potentials PET-MAD-XS and PET-MAD proposed forms, in 360 relaxations and short anneals. Those varied each crystal's translation and twin, and the number of each lead's atoms at its face (by whole formula units), which come from or go to its bulk. 2 of 2 independent searches ended within 0.01 J/m² of PET-MAD's lowest. r²SCAN relaxed 6 forms, and the lowest that kept both leads' crystals whole is given. The faces, their terminations and orientation, and the repeat were chosen, and not searched. The interfaces were kept sharp, so mixing and reaction weren't tried.", "resistance": "Landauer transmission at zero bias between two semi-infinite perfect crystals, from plane-wave PAW DFT in our DFT code, in r²SCAN, PBEsol and LAK (the meta-GGA of Lebeda, Aschebrock and Kümmel), all on one structure. The junction's potential comes from a slab of 179 atoms, with about 15 Å or more of each crystal, k-points that span 38 Å or more, a Gaussian smearing of 0.1 eV and no search for lower electronic states. Each crystal's potential comes from a bulk run of its own. The plane waves fade out smoothly around 510 eV in r²SCAN, 480 eV in PBEsol and 570 eV in LAK. The conductance per area, G, is averaged over the electrons' energies at 300 K, with the atoms at rest, and is summed over 90 inequivalent k-points in r²SCAN, on a fixed mesh of 22×8. With G₁ and G₂ the perfect crystals' ballistic conductances, the specific resistance is 1/G − (1/G₁ + 1/G₂)/2, a formula that takes the arriving electrons' directions to be randomised. 1 fΩ m² is 10⁻¹⁵ Ω m².", "adhesion": "The work of adhesion parts two materials. A bare lead is left with a perfect, pure face, for which any atoms come from or go to its bulk. Each half keeps the stack's plane lattice, and was shaken and relaxed by r²SCAN, with no search for reconstructions. The energies are single points with 32 k-points and 0.15 eV of smearing, extrapolated to none, each with a search for lower electronic states, which tries other magnetic orders in r²SCAN only. PBEsol and RPBE use r²SCAN's structures, scaled evenly to their own mean volume of the two leads."}, "checks_and_errors": {"resistance": "This method missed its lab check. On sharp joins of 27 pairs of elemental metals, the main method differed from the resistances measured in cold, mostly sputtered multilayers by a factor of 1.8 on average, with 16 too high, and several off by over threefold. A magnet counted by a quarter of the sum of its two spins' resistances. Without the 4 pairs that mix most in those samples the mean factor was 1.6. Where two pairs' measurements differ by over 75%, it ordered them rightly 83% of the time. Through a layer of h-BN it was many orders of magnitude under the one measurement, whose transferred sheet may not have been in clean contact. We found no usable measurement for a conducting liner, a residue or a compound's join. As a second code, SIESTA with TBtrans repeated 88 of our smaller junctions in PBEsol, on the same structures and by the same formula. Of those, 53 had a liner or residue, and 81 were drawn at random. It gave no result on 2 more. It hadn't finished 2 more. Our DFT code's whole resistance differed from SIESTA's by a median 1.9%, and by at most 17%.", "adhesion": "Works of adhesion missed our lab check, on 12 similar pairs, nearly all with Cu. Clean cells at 0 K differed from the measurements, most of which were made hot, by 99% of their size on average (10 too high).", "our_tests_of_these_stacks": "In 12 stacks, longer leads with refined k-points moved the resistance by under 4%, but by 9% through graphene. In eight, denser k-points moved the work by under 1%. Relaxing 4 Å more of each lead moved the work by up to 3%, and the resistance by up to 4% in six joins and by 5, 9 and 21% through three crystalline films. In 12 joins drawn at random, a search of twice the effort from another seed found a form over 0.01 J/m² lower once, by 0.02 J/m². Another orientation can change both values far more. ", "limits": "A real join is often rough, mixed or contaminated. A small repeat has no widely spaced misfit dislocations, and fixes the crystals' orientation and strain."}, "layers_in_r²SCAN": {"lower Mo2N": {"crystal": "fcc metal with ordered N in half of its octahedral holes", "surface_cells": 3, "principal_strains_in_the_plane_percent": [2.4, -0.6], "strain_along_the_normal_percent": -0.9}, "upper Mo": {"crystal": "bcc", "surface_cells": 8, "principal_strains_in_the_plane_percent": [0.6, -2.3], "strain_along_the_normal_percent": 1.0, "least_angle_between_its_closest_rows_of_metal_atoms_and_those_of_the_crystal_below_deg": 8}, "atoms_added_to_the_lower_and_the_upper_lead's_perfect_face": [0, 0]}, "resistance": {"by_method": {"r²SCAN": {"specific_resistance_fOhm_m2": 1.7, "conductance_per_fOhm_m2": 0.3651, "perfect_crystal's_ballistic_conductance_per_fOhm_m2": {"lower Mo2N": 0.809, "upper Mo": 1.17}, "percent_of_channels_reflected": {"lower Mo2N": 54.9, "upper Mo": 68.9}, "percent_that_must_reflect_for_want_of_a_channel_at_the_same_wavevector_of_this_cell": {"lower Mo2N": 6.0, "upper Mo": 35.0}, "change_in_the_resistance_on_every_other_k_point_percent": -3.4}, "PBEsol": {"specific_resistance_fOhm_m2": 1.64, "conductance_per_fOhm_m2": 0.3748, "perfect_crystal's_ballistic_conductance_per_fOhm_m2": {"lower Mo2N": 0.812, "upper Mo": 1.22}, "percent_of_channels_reflected": {"lower Mo2N": 53.9, "upper Mo": 69.3}, "percent_that_must_reflect_for_want_of_a_channel_at_the_same_wavevector_of_this_cell": {"lower Mo2N": 5.0, "upper Mo": 37.0}, "change_in_the_resistance_on_every_other_k_point_percent": -3.8}, "LAK": {"specific_resistance_fOhm_m2": 1.75, "conductance_per_fOhm_m2": 0.3557, "perfect_crystal's_ballistic_conductance_per_fOhm_m2": {"lower Mo2N": 0.805, "upper Mo": 1.13}, "percent_of_channels_reflected": {"lower Mo2N": 55.8, "upper Mo": 68.5}, "percent_that_must_reflect_for_want_of_a_channel_at_the_same_wavevector_of_this_cell": {"lower Mo2N": 7.0, "upper Mo": 34.0}, "change_in_the_resistance_on_every_other_k_point_percent": 0.6}}, "range_across_methods_as_percent_of_their_mean": 6.1, "what_it_adds_to_a_via_of_10_by_10_nm_in_r²SCAN_ohm": 17.0, "specific_resistance_if_the_join_scattered_every_electron_at_random_from_r²SCAN's_leads_fOhm_m2": 1.04}, "adhesion": {"lower Mo2N | upper Mo": {"work_of_adhesion_J_m2": {"r²SCAN": 3.71, "PBEsol": 3.91, "RPBE": 3.05}, "work_functions_of_the_parted_faces_in_r²SCAN_eV": {"lower half": 3.59, "upper half": 4.59}}}, "other_low_forms": [{"r²SCAN_energy_over_the_given_form_J_m2": 0.024, "r²SCAN_specific_resistance_fOhm_m2": 1.68, "doubts": ["Some of these results are doubtful; see the notes after them."], "notes_on_the_results": {"doubts": ["In r²SCAN: a crystal's potential in the slab strays from its bulk's by over 0.15 eV somewhere, so the slab may be too short."]}}], "with_copper_for_comparison": {"Mo2N(001) | Cu(111)": {"specific_resistance_fOhm_m2": {"r²SCAN": 2.58, "PBEsol": 2.46, "LAK": 2.62}, "work_of_adhesion_J_m2": {"r²SCAN": 2.41, "PBEsol": 2.63, "RPBE": 1.76}}, "Cu(111) | Mo(110)": {"specific_resistance_fOhm_m2": {"r²SCAN": 1.46, "PBEsol": 1.39, "LAK": 1.53}, "work_of_adhesion_J_m2": {"r²SCAN": 3.58, "PBEsol": 3.82, "RPBE": 2.85}}}, "bonds_and_charges_in_r²SCAN": {"lower Mo2N | upper Mo": {"spacing_of_the_two_first_layers_A": 2.28, "their_ranges_of_heights_A": [0.18, 0.42], "pairs_of_the_two_materials": {"N-Mo": {"shortest_A": 2.09, "within_2.59_A": {"per_nm2": 5.4, "mean_A": 2.16}}, "Mo-Mo": {"shortest_A": 2.49, "within_3.48_A": {"per_nm2": 43.4, "mean_A": 3.01}}}, "atoms_at_the_interface": {"lower Mo2N": {"Mo": {"atoms": 6, "mean_bader_charge_e": 0.65, "mean_hirshfeld_moment_muB": 0.0}, "N": {"atoms": 3, "mean_bader_charge_e": -1.53, "mean_hirshfeld_moment_muB": 0.0}}, "upper Mo": {"Mo": {"atoms": 8, "mean_bader_charge_e": 0.08, "mean_hirshfeld_moment_muB": 0.0}}}}, "the leads' deeper relaxed planes": {"lower Mo2N": {"Mo": {"atoms": 12, "mean_bader_charge_e": 0.77, "mean_hirshfeld_moment_muB": -0.01}, "N": {"atoms": 6, "mean_bader_charge_e": -1.57, "mean_hirshfeld_moment_muB": 0.0}}, "upper Mo": {"Mo": {"atoms": 16, "mean_bader_charge_e": 0.01, "mean_hirshfeld_moment_muB": 0.0}}}, "net_bader_charge_e_per_nm2": {"lower Mo2N": -1.4, "upper Mo": 1.4}}, "notes": ["In r²SCAN, PBEsol and LAK: a crystal's potential in the slab strays from its bulk's by over 0.15 eV somewhere, so the slab may be too short.", "r²SCAN found moments of up to 0.7 μB in the stack and 0.7 μB in the lower half, counting the slab's far faces. The other methods' single points lost them, so those moments may be an artefact of r²SCAN."], "structure": {"about": "The relaxed slab. Its first 18 atoms and its next 16 are perfect crystal, which the lower and the upper lead continue.", "cell_A": [[4.3552, 0.0, 0.0], [0.0, 12.6834, 0.0], [0.0, 0.0, 33.0]], "atoms_A": [["Mo", 2.178, 2.114, 8.712], ["Mo", 2.178, 6.342, 8.712], ["Mo", 2.178, 10.57, 8.712], ["N", 2.178, 4.228, 8.58], ["N", 2.178, 8.456, 8.58], ["N", 2.178, 0.0, 8.58], ["Mo", 0.0, 4.228, 8.476], ["Mo", 0.0, 8.456, 8.476], ["Mo", 0.0, 0.0, 8.476], ["Mo", 0.0, 2.114, 6.736], ["Mo", 0.0, 6.342, 6.736], ["Mo", 0.0, 10.57, 6.736], ["N", 2.178, 2.114, 6.632], ["N", 2.178, 6.342, 6.632], ["N", 2.178, 10.57, 6.632], ["Mo", 2.178, 4.228, 6.5], ["Mo", 2.178, 8.456, 6.5], ["Mo", 2.178, 0.0, 6.5], ["Mo", 0.017, 6.527, 23.616], ["Mo", 2.195, 4.941, 23.616], ["Mo", 0.017, 3.356, 23.616], ["Mo", 2.195, 1.77, 23.616], ["Mo", 0.017, 0.185, 23.616], ["Mo", 2.195, 11.283, 23.616], ["Mo", 0.017, 9.698, 23.616], ["Mo", 2.195, 8.112, 23.616], ["Mo", 0.017, 8.112, 25.865], ["Mo", 2.195, 6.527, 25.865], ["Mo", 0.017, 4.941, 25.865], ["Mo", 2.195, 3.356, 25.865], ["Mo", 0.017, 1.77, 25.865], ["Mo", 2.195, 0.185, 25.865], ["Mo", 0.017, 11.283, 25.865], ["Mo", 2.195, 9.698, 25.865], ["Mo", 0.015, 10.396, 14.574], ["Mo", 4.347, 2.428, 14.617], ["Mo", 0.011, 6.648, 14.606], ["N", 2.195, 10.551, 14.563], ["N", 0.008, 4.495, 14.674], ["N", 2.191, 6.317, 14.564], ["Mo", 2.19, 12.58, 14.622], ["Mo", 2.189, 4.199, 14.578], ["Mo", 2.196, 8.429, 14.496], ["Mo", 0.024, 0.003, 12.812], ["Mo", 0.073, 4.174, 12.591], ["Mo", 0.028, 8.464, 12.634], ["N", 0.004, 2.042, 12.512], ["N", 0.006, 6.301, 12.46], ["N", 0.004, 10.595, 12.448], ["Mo", 2.187, 2.019, 12.687], ["Mo", 2.176, 6.345, 12.432], ["Mo", 2.181, 10.534, 12.463], ["Mo", 2.188, -0.011, 10.737], ["Mo", 2.189, 4.226, 10.723], ["Mo", 2.19, 8.436, 10.706], ["N", 0.009, 0.004, 10.649], ["N", 0.003, 4.222, 10.525], ["N", 0.009, 8.459, 10.558], ["Mo", 4.341, 2.109, 10.44], ["Mo", 4.345, 6.344, 10.397], ["Mo", 4.35, 10.585, 10.397], ["Mo", 0.016, 1.651, 17.037], ["Mo", 2.193, 0.21, 17.092], ["Mo", 0.016, 11.404, 16.995], ["Mo", 2.193, 9.854, 16.718], ["Mo", 0.014, 8.203, 16.737], ["Mo", 2.193, 6.512, 16.667], ["Mo", 0.018, 4.753, 16.748], ["Mo", 2.192, 3.186, 16.918], ["Mo", 0.016, 3.379, 19.137], ["Mo", 2.193, 1.784, 19.247], ["Mo", 0.016, 0.185, 19.255], ["Mo", 2.193, 11.258, 19.183], ["Mo", 0.015, 9.695, 19.067], ["Mo", 2.193, 8.108, 19.023], ["Mo", 0.016, 6.529, 18.97], ["Mo", 2.194, 4.946, 19.031], ["Mo", 0.017, 4.96, 21.333], ["Mo", 2.195, 3.382, 21.375], ["Mo", 0.016, 1.778, 21.42], ["Mo", 2.194, 0.18, 21.417], ["Mo", 0.016, 11.256, 21.391], ["Mo", 2.194, 9.673, 21.347], ["Mo", 0.016, 8.1, 21.329], ["Mo", 2.194, 6.532, 21.303]]}, "run_times": ["r²SCAN relaxation of a bulk crystal, in our DFT code, 2 runs (1 to 6 atoms): 5 to 15 s each on 8 vCPUs (AMD EPYC).", "r²SCAN relaxation of the bulk crystals on their common plane lattice, in our DFT code (6 atoms): 37 s on 16 vCPUs (AMD EPYC).", "search for the stack's forms with the learned potentials PET-MAD-XS and PET-MAD, 2 runs (85 atoms): 322 to 425 s each on 16 vCPUs (AMD EPYC, Intel Xeon).", "r²SCAN relaxation of the stack, in our DFT code, 6 runs (84 to 85 atoms): 378 to 2,224 s each on 16 vCPUs (AMD EPYC, Intel Xeon, Intel Xeon Platinum 8259CL).", "r²SCAN single point of a strained bulk crystal, in our DFT code (1 atoms): 31 s on 16 vCPUs (AMD EPYC 9755).", "r²SCAN single point, in our DFT code, 4 runs (40 to 85 atoms): 610 to 8,554 s each on 16 vCPUs (Intel Xeon).", "r²SCAN relaxation of one of the parted halves, in our DFT code, 2 runs (40 to 45 atoms): 56 to 82 s each on 16 vCPUs (AMD EPYC, Intel Xeon).", "PBEsol relaxation of a bulk crystal, in our DFT code (6 atoms): 21 s on 16 vCPUs (AMD EPYC 9755).", "PBEsol relaxation of a bulk crystal, in our DFT code (1 atoms): 5 s on 8 vCPUs (AMD EPYC).", "PBEsol single point, in our DFT code, 2 runs (40 to 45 atoms): 244 to 409 s each on 16 vCPUs (Intel Xeon).", "RPBE relaxation of a bulk crystal, in our DFT code (6 atoms): 13 s on 16 vCPUs (AMD EPYC).", "RPBE relaxation of a bulk crystal, in our DFT code (1 atoms): 5 s on 8 vCPUs (AMD EPYC).", "RPBE single point, in our DFT code, 2 runs (40 to 45 atoms): 247 to 348 s each on 16 vCPUs (AMD EPYC).", "PBEsol single point, in our DFT code (85 atoms): 21 s on one H100.", "RPBE single point, in our DFT code (85 atoms): 55 s on one H100.", "r²SCAN transmission in our DFT code, 2 runs (179 atoms): 80 to 81 s each on one H100.", "PBEsol transmission in our DFT code (179 atoms): 75 s on one H100.", "LAK transmission in our DFT code (179 atoms): 99 s on one H100."]}